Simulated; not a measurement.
{"formula": "NH4AlF4", "space_group": "P4_2/mbc", "property": "large polarons", "method": {"name": "r²SCAN+rVV10, by Fröhlich's model and Feynman's solution of it, from the band masses, the Born charges and the vibrations at Γ, with the response to a field in r²SCAN", "program": "dft", "known_error": "In our tests on six simple semiconductors and halides, the electrons' coupling lay within 20% of the value that follows from measurements in five (listed by Devreese, arXiv:cond-mat/0004497) and was half of it in CuCl (whose measured phonon we took from memory), and holes, edges of d or f bands and compounds of Pb, Bi or Po weren't tested."}, "notes": ["Masses are in electron masses, at the polar phonons' energy from each band edge, and α is the Fröhlich coupling. The model leaves out short-range forces, which can trap a carrier whatever its α.", "The remaining notes are on the crystal's structure and ground state.", "The gap in r²SCAN+rVV10 is typically 20 to 30% too narrow, by our tests."], "structure": {"cell": {"a": 5.016, "c": 12.609}, "sites": [["N", "4b", 0, 0, 0.25], ["H", "16i", 0.0013, 0.1684, 0.2033], ["Al", "4c", 0, 0.5, 0], ["F", "8f", 0, 0.5, 0.1407], ["F", "8h", 0.1958, 0.1962, 0]], "relaxed_in": "r²SCAN+rVV10", "starting_structure": "a measured one from the Crystallography Open Database"}, "values": {"electron_frohlich_coupling": 3.53, "electron_polaron_binding_meV": 244, "electron_polaron_mass_m_e": 1.2, "hole_frohlich_coupling": null, "hole_polaron_binding_meV": null, "hole_polaron_mass_m_e": null, "mean_longitudinal_polar_phonon_meV": 66}, "ground_state": {"method": "r²SCAN+rVV10", "program": "dft", "energy_above_hull_meV_per_atom": 0, "magnetic_order": "none"}, "notes_on_the_results": {"notes": ["ε∞ is 2.07 and ε₀ is 6.09, and 1/ε∞ − 1/ε₀, as a mean over directions, is 0.319. The longitudinal polar modes that screen most lie between 29 and 94 meV. One mean stands for them only roughly.", "Electrons, at Γ: the conductivity mass is 0.53, and α uses ⟨√m⟩² = 0.53. Summed over the polar modes, α is 3.53, and with a mean phonon of 66 meV the length √(ħ/2mω) is 10.4 Å. The polaron is bound by 244 meV, and its mass is 1.2.", "Holes, at Γ: the conductivity mass is 3.7, and α uses ⟨√m⟩² = 3.6, over 2 bands. Summed over the polar modes, α is 9.19, and with a mean phonon of 66 meV the length √(ħ/2mω) is 4.0 Å. The polaron is bound by 777 meV, and its mass is 310. The bands' mixing, which is left out, would make the polaron heavier. By direction and band, the masses run from about 1.8 to 5.8 or more, so one mass stands for them only roughly. The polaron's binding and mass are unsure, since so strongly coupled a carrier may well trap itself and hop, which a large polaron's model doesn't describe. None of these numbers for the holes counts as a value, since in r²SCAN+rVV10 another valley at M, or a flat stretch of the band, lies within 0.05 eV of their edge, and the model leaves that out."]}, "run_times": {"this_property": ["r²SCAN+rVV10 finite-difference Γ-point phonons with their ground state (40 atoms, 32 k-points): 77 s on 16 vCPUs (AMD EPYC).", "r²SCAN DFPT permittivity and Born charges with their ground state (40 atoms, 32 k-points, further k-points of its own for the field's response): 14 s on 16 vCPUs (AMD EPYC).", "r²SCAN+rVV10 single point with band energies (40 atoms, 32 k-points, bands at 49 k-points): 7 s on 16 vCPUs (AMD EPYC).", "r²SCAN+rVV10 single point with band energies, 3 runs (40 atoms, 32 k-points, bands at 3 k-points): 8 to 12 s each on 4 vCPUs (AMD EPYC), summing to 32 s.", "Together these used 28 vCPU-minutes."]}}